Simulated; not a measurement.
{"formula": "Rb2PaAt6", "space_group": "Fm-3m", "property": "magnetic ground state among collinear orders", "method": {"name": "r²SCAN+rVV10", "program": "dft", "known_error": "On compounds of Ce, Yb and the actinides in our tests, it told rightly whether a magnet has a net moment or is an antiferromagnet in 29 of 41, and gave moments to 30 of 43 that have no magnetic order."}, "notes": ["The moments are spins alone, and a site's is that within a sphere whose radius is about 0.4 of its atom's shortest bond.", "The values with spin–orbit coupling rest on a further run, with no atom moved and the spins started along c. All the others leave it out.", "Nearly all the compounds of At from which the hull is built are copies of like elements' compounds, so a missing competing phase is likelier than usual.", "Few compounds of Pa have been made, so a missing competing phase is likelier than usual.", "Spin–orbit coupling, left out unless a result names it, is strong in At. In our r²SCAN tests it raised four astatides' formation energies by 0.2 eV per At atom, lowered KAtF₄'s by as much, and narrowed the astatides' gaps by up to 0.9 eV.", "A partly filled 5f shell has several states in r²SCAN, and a calculation can end in one that is up to 0.1 eV per atom above the lowest, with another gap and another ranking of the magnetic orders.", "The moments on protactinium are the spins alone, without the orbital moment, which opposes the spin and is usually as large or larger. The real moments on protactinium, and their order, may be quite different, or they may vanish.", "With moments on an open 5f shell, the gap in r²SCAN+rVV10 was typically one to two thirds of HSE06's in our tests, both without spin–orbit coupling, which may narrow them.", "With spin–orbit coupling a gap in r²SCAN+rVV10 is usually too narrow, so it needn't be nearer the real one than the gap without."], "caution": "Some of these results are doubtful; see the notes after them.", "structure": {"cell": {"a": 12.08}, "sites": [["Rb", "8c", 0.25, 0.25, 0.25], ["Pa", "4a", 0, 0, 0], ["At", "24e", 0.2574, 0, 0]], "relaxed_in": "r²SCAN+rVV10", "starting_structure": "a guess, made by putting other elements into another crystal's structure, with its cell estimated from like compounds, by learned potentials and a fit to DFT's volumes"}, "values": {"magnetic_order": "antiferromagnetic", "kind_of_order_is_decided_in_this_method": true, "net_moment_μB_per_formula_unit": 0.0, "site_moments_μB": {"Pa": [1.06, -1.06]}, "with_spin_orbit": {"sizes_of_spin_moments_μB": {"Pa": 1.0}}, "without_it_on_the_same_k_points": {"sizes_of_spin_moments_μB": {"Pa": 1.06}}, "list_of_orders": [{"order": "the ground state's order (spins opposed in 2/3 of the Pa–Pa pairs at 8.54 Å)", "energy_meV_per_magnetic_atom": -1.3}, {"order": "spins opposed in half of the Pa–Pa pairs at 8.54 Å", "energy_meV_per_magnetic_atom": -0.9}, {"order": "parallel spins", "energy_meV_per_magnetic_atom": 0}, {"order": "no moments", "energy_meV_per_magnetic_atom": 770}]}, "ground_state": {"method": "r²SCAN+rVV10", "program": "dft", "energy_above_hull_meV_per_atom": 0}, "notes_on_the_results": {"notes": ["By their coarse meshes of k-points, the list's energies can be several meV off.", "Spins are opposed in 2/3 of the Pa–Pa pairs at 8.54 Å and in none at 12.08 Å. The spins form alternating (100) layers, 6.0 Å apart. With its spins parallel, the net moment is 1.00 μB per formula unit, which counts the spin outside the spheres too. The spins lie 8.5 Å or more apart and hardly couple, so they would be paramagnetic at all but the lowest temperatures.", "This is the lowest state found from four collinear starts. The list's distances and energies, per Pa, are from rougher runs with fewer k-points, on the structure relaxed from parallel spins. With the full k-points, and relaxed only where that promised a gain, this state lies 1.2 meV per Pa below parallel spins. Relaxing this order promised next to no gain, so its structure is the one to which the parallel start relaxed. In the list, the state at +770 is a metal.", "The ground state's band edges weren't searched for again with spin–orbit coupling, so its gap with that may be too wide."]}}